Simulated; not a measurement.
{"formula": "BaSrCa2Cl8", "space_group": "P2/m", "property": "electric field gradients and quadrupole couplings", "method": {"name": "r²SCAN+rVV10", "program": "dft", "known_error": "In our tests on 74 crystals, 83 quadrupole couplings of various elements lay typically 10% from the measured ones, and within 25% four times in five, though small ones can be far off."}, "notes": ["The gradients are for atoms at rest. Vzz is the tensor's principal value of largest size. A coupling is the size of eQVzz/h, for the isotope's tabulated quadrupole moment Q (Stone, IAEA, INDC(NDS)-0833, 2021). A site's number counts its element's sites in the structure's order.", "The remaining notes are on the crystal's structure and ground state.", "The gap of a halide in r²SCAN+rVV10 is typically 25 to 35% too narrow, by our tests."], "caution": "Some of these results are doubtful; see the notes after them.", "values": {"sites": {"Ba": {"Vzz_1e21_V_per_m2": 4.43, "asymmetry": 0.33, "isotope": "137Ba", "quadrupole_coupling_size_MHz": 25.3, "highest_NQR_line_MHz": 12.9}, "Sr": {"Vzz_1e21_V_per_m2": 2.7, "asymmetry": 0.46, "isotope": "87Sr", "quadrupole_coupling_size_MHz": 19.9, "highest_NQR_line_MHz": 3.26}, "Ca": {"Vzz_1e21_V_per_m2": 1.83, "asymmetry": 0.17, "isotope": "43Ca", "quadrupole_coupling_size_MHz": 1.81, "highest_NQR_line_MHz": 0.387}, "Cl1": {"Vzz_1e21_V_per_m2": -3.26, "asymmetry": 0.93, "Vzz_axis": "at 79° to its shortest bond (to Ca)", "isotope": "35Cl", "quadrupole_coupling_size_MHz": 6.44, "highest_NQR_line_MHz": 3.65}, "Cl2": {"Vzz_1e21_V_per_m2": -4.78, "asymmetry": 0.09, "Vzz_axis": "at 84° to its shortest bond (to Ca)", "isotope": "35Cl", "quadrupole_coupling_size_MHz": 9.45, "highest_NQR_line_MHz": 4.73}, "Cl3": {"Vzz_1e21_V_per_m2": 3.48, "asymmetry": 0.73, "Vzz_axis": "at 14° to its shortest bond (to Ca)", "isotope": "35Cl", "quadrupole_coupling_size_MHz": 6.88, "highest_NQR_line_MHz": 3.73}}}, "structure": {"cell": {"a": 6.534, "b": 8.723, "c": 6.458, "beta": 90.99}, "sites": [["Ba", "1a", 0, 0, 0], ["Sr", "1b", 0, 0.5, 0], ["Ca", "2l", 0.5, 0.2546, 0.5], ["Cl", "2m", 0.2726, 0, 0.6222], ["Cl", "2n", 0.2685, 0.5, 0.6422], ["Cl", "4o", 0.2633, 0.2626, 0.152]], "relaxed_in": "r²SCAN+rVV10", "starting_structure": "a calculated one from the Alexandria database"}, "ground_state": {"method": "r²SCAN+rVV10", "program": "dft", "energy_above_hull_meV_per_atom": 77, "magnetic_order": "none"}, "notes_on_the_results": {"notes": ["By Löwdin's projections, Cl1's p orbital along the axis of Vzz holds 1.89 electrons, and the two across it 1.83 each on average; Cl2's p orbital along the axis of Vzz holds 1.90 electrons, and the two across it 1.83 each on average; Cl3's p orbital along the axis of Vzz holds 1.80 electrons, and the two across it 1.86 each on average. These counts move charge from anions to cations, so they compare only between sites with like neighbours, and to about 0.03 electron. In our tests an imbalance of under 0.2 electron followed the gradient poorly.", "Where the asymmetry is near 1, Vzz's sign and axis say little.", "The remaining notes are on the crystal's structure and ground state.", "The crystal's relaxation moved far from the starting structure."]}, "run_times": {"this_property": ["r²SCAN+rVV10 single point with electric field gradients (12 atoms, 96 k-points): 11 s on 16 vCPUs (Intel Xeon).", "r²SCAN+rVV10 single point (12 atoms, 96 k-points): 8 s on 16 vCPUs (Intel Xeon).", "Together these used 5.1 vCPU-minutes."]}}